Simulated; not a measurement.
{"formula": "Ca2IrGa2", "space_group": "C2/m", "property": "orbital make-up of the electronic states", "method": {"name": "r²SCAN, with Löwdin's projections of the states", "program": "our DFT code", "known_error": "In our tests on 61 crystals, our DFT code and VASP agreed within 0.05 eV on a centre and 1 point on a share nine times in ten, but another choice of orbitals often changes a share by 10 to 60% of itself, and typically moves a centre by 0.1 eV, or by 0.3 for an early metal's d and 0.7 for a metal's p."}, "notes": ["Our DFT code projects the states on free atoms' orbitals, made orthogonal by Löwdin's method, and our own script averages over energy, so counts and shares are approximate.", "A shell's centre is the mean energy of the middle 80% of its filled states, over all its element's atoms, and its marks are the means around their 10% and 90% points. Its count includes its share of the bonds, so a formally empty shell has one too.", "Energies are from the Fermi level, and states are counted down to −12 eV, or −17 for Ga 4s and Ga 4p. A shell may have gaps between its marks, so its centre is a mean and needn't be a level. Weight in a distant band can pull a mark far out, and the centre too.", "Densities of states are of both spins, and are converged to about 5%, except beside narrow peaks and in dips. Those at the Fermi level are averaged over about 0.1 eV, so beside a steep edge they take in its tail.", "The rest of the states lies in shells that aren't named, such as most elements' outer s, or in no orbital, as between the atoms. Most metals' empty p shells aren't projected on, so their neighbours' counts and shares take in part of that weight.", "The empty d shell of Ca is projected on for the shares, and not for the counts.", "The d shell of Ca is wide enough to take in part of the neighbours' states, so its weight at the Fermi level can be too high.", "These states are calculated without spin–orbit coupling, which would split Ir 5d."], "values": {"filled_shells": {"Ir 5d": {"electrons_per_atom": 8.3, "centre_eV": -2.48, "lower_mark_eV": -4.1, "upper_mark_eV": -1.2}, "Ga 4s": {"electrons_per_atom": 1.4, "centre_eV": -6.38, "lower_mark_eV": -8.1, "upper_mark_eV": -2.1}, "Ga 4p": {"electrons_per_atom": 2.6, "centre_eV": -2.31, "lower_mark_eV": -5.2, "upper_mark_eV": -0.4}}, "states_at_the_fermi_level_per_eV_per_atom": 0.43, "mean_states_per_eV_per_atom_in_ranges_from_the_fermi_level": {"−1.5 to 0 eV": 0.52, "−0.3 to 0 eV": 0.55, "0 to 0.3 eV": 0.5, "0 to 1.5 eV": 0.52}, "shares_at_the_fermi_level_percent": {"Ga 4p": 43, "Ca 3d": 27, "Ir 5d": 18, "Ga 4s": 3, "the rest": 9}, "states_at_the_fermi_level_per_eV_per_atom_of_its_element": {"Ca 3d": 0.29, "Ir 5d": 0.39, "Ga 4s": 0.032, "Ga 4p": 0.47}}, "structure": {"cell": {"a": 10.636, "b": 4.436, "c": 10.676, "beta": 118.07}, "sites": [["Ca", "4i", -0.0003, 0, 0.166], ["Ca", "4i", 0.1953, 0, 0.6181], ["Ir", "4i", 0.2811, 0, 0.1421], ["Ga", "4i", 0.341, 0, 0.9396], ["Ga", "4i", 0.5037, 0, 0.6227]], "relaxed_in": "r²SCAN", "starting_structure": "a calculated one from the Alexandria database"}, "ground_state": {"method": "r²SCAN", "program": "our DFT code", "energy_above_hull_meV_per_atom": 41, "magnetic_order": "none"}, "notes_on_the_results": {"notes": ["Within 1.5 eV of the Fermi level the density of states, per eV and atom and averaged over about 0.1 eV, is highest (0.64) at +0.45 eV. Within 1.5 eV of the Fermi level it is lowest (0.42) at +1.10 eV."]}, "run_times": {"this_property": ["Our DFT code, r²SCAN single point with density of states, 2 runs (10 atoms, 9×9×9 k-mesh, 17×17×17 k-mesh for the density of states): 1.8 to 1.9 min each on 16 vCPUs (AMD EPYC).", "Of these, the runs added for the analysis of the shells (methods run: r²SCAN) used 29 vCPU-minutes.", "Of these, the runs added for the analysis of the Fermi level (methods run: r²SCAN) used 30 vCPU-minutes.", "A calculation may also rest on runs that weren't added for it."]}}